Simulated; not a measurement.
{"property": "adsorption energy beyond DFT", "adsorbate": "HCl", "adsorbate_name": "hydrogen chloride", "adsorbate_formula": "HCl", "surface": "amorphous SiO₂ with 4.1 OH per nm²", "series": ["Adsorption of the hydrides of Si, P, S and Cl on amorphous SiO₂ with 4.1 OH per nm², changing the element", "Adsorption of the hydrogen halides on amorphous SiO₂ with 4.1 OH per nm², changing the halogen", "Adsorption of chlorinating gases on amorphous SiO₂ with 4.1 OH per nm², changing the gas", "Adsorption of HCl on hydroxylated amorphous oxides, changing the oxide", "Adsorption of HCl on hydroxylated SiO₂, changing its form and face", "Adsorption of HCl on the metals, nitrides and oxides that meet in selective deposition, changing the surface", "Adsorption of HCl on amorphous SiO₂, changing how the surface is ended"], "definition": "The energy of the slab with one adsorbate, less those of the relaxed clean slab and the free adsorbate, so that a negative one means binding. It has no zero-point, thermal or spin–orbit term.", "slab": "The slab was cut from a glass that the learned potential PET-MAD-S 1.6 quenched from the melt, and that r²SCAN+rVV10 relaxed to zero stress. Its lower part is held, and the cut bonds there are capped with H or OH. That potential chose which silanols to condense, and annealed the top, and r²SCAN+rVV10 then chose among several forms. Its cell has 60 O, 29 Si and 12 H, and one adsorbate on one side, which is 0.69 per nm².", "structures": "A value beyond DFT is from single points on r²SCAN+rVV10's lattice and structures, and not at its own minimum. The structure with the adsorbate is the lowest found in which it stays whole, from poses that learned potentials proposed. No atom of it is within bonding distance of the surface. It donates 1 hydrogen bond and accepts 1 hydrogen bond.", "methods": {"RPA": "Exact exchange and the RPA's correlation on PBEsol's orbitals, with PAW, cutoffs of 570 eV for the orbitals and 200 eV for the response, and the DFT code's own corrections for that cutoff and for the mesh. It takes the whole slab, without spin, in a cell 22 Å high, with the Γ point, and the free adsorbate in a box. rSE adds renormalised single excitations.", "CCSD(T)-corrected": "The slab's value in RPA+rSE, plus CCSD(T)'s less RPA+rSE's on the slab's atoms that lie round the adsorbate, which are cut alike from the clean slab. With H on their 11 cut bonds they make a cluster of 2 separate pieces, H10O9Si5 and H6O3Si2. CCSD(T) is MP2, extrapolated from triple- and quadruple-zeta sets with half of the counterpoise correction, plus its difference from MP2 in the smaller set, with frozen cores, frozen natural orbitals and a tolerance of 1 meV. The sets are correlation-consistent, with diffuse functions on Cl and O. The cluster's RPA is extrapolated like its MP2, and its functionals take the larger set.", "the functionals": "Plane-wave PAW DFT, with a dipole correction and Gaussian smearing of 0.01 eV, extrapolated to none. r²SCAN+rVV10 relaxed the slabs at a cutoff of 570 eV with the Γ point. rev-vdW-DF2, RPBE-D3, HSE06-D3 and ωB97M-V are self-consistent single points on those structures, at 510 eV (570 for ωB97M-V). D3 is the dftd3 library's, with zero damping for RPBE and Becke–Johnson damping for HSE06. The free adsorbate is in a box, at Γ. The DFT code's cutoffs are the middle of a smooth edge, and its single points have its search for lower electronic states. The slab's runs have no spin, and that with the adsorbate was tested for a magnetic state."}, "known_errors": {"beyond DFT": "This sort of face and adsorbate is unchecked against measurements. Against 14 measured energies of small molecules on hydroxylated silica, CCSD(T)-corrected erred by 0.43 eV (79%) on average, nearly all by binding too strongly, which missed our marks; r²SCAN+rVV10 erred by 0.51 eV (95%) in the same cases. All but one set a powder against the best site of one patch of glass, which is a hollow or a strained Si. In tests of convergence alone, a finer mesh or a higher response cutoff moved the RPA by 0.01 eV (1%) on average. A larger cluster moved the corrected value by 0.01 eV (1%). It also keeps the difference between RPA+rSE in plane waves and in Gaussians, which was 0.02 eV (2%) on average and 0.09 eV at most.", "the functionals": "Against 14 measured energies of small molecules on hydroxylated silica, r²SCAN+rVV10 failed our check. It missed them by 0.51 eV on average (95% of their mean), mostly binding too strongly, and changes between like cases by 0.30 eV (326%). The other methods' errors in the energies were 83% in rev-vdW-DF2, 78% in RPBE-D3, 101% in HSE06-D3 and 93% in ωB97M-V. All but one of those cases set a powder against the best site of a small patch of glass, which has deep hollows and strained Si. They leave out additions across a Si–O bond, by a rule made after the first results. On quartz, the one crystal, r²SCAN+rVV10's error was 5%. None of those adsorbates had Cl. In 76 adsorptions of molecules on silicon and, less often, its oxide and nitride, mostly weak ones, the mean differences from our values corrected to CCSD(T) were 8% (0.05 eV) for r²SCAN+rVV10, 10% for rev-vdW-DF2, 12% for ωB97M-V, 15% for RPBE-D3 and 17% for HSE06-D3. In 70 random cases, two searches that were at least as thorough as this one differed by over 0.05 eV in five (by up to 1.2 eV, or about 50%), and in a sixth only one of them found a minimum with the molecule whole. So a lower structure is missed in a few per cent or more. In 25 cases, 1.3 to 2 times the area moved the energy by 0.02 eV on average (1%), and 0.19 at most. In 27 cases on nine crystalline faces, a slab half as thick again moved it by 0.01 eV on average (1%) and 0.08 at most, but on rutile TiO₂(110) the thickness moved it by up to 0.3 eV (12%). "}, "notes": ["This is one patch of 1.5 nm² of one glass, whose sites differ from each other and from other patches'. It has strained small rings, and hollows about 5 Å deep.", "The energies here count from a higher, metastable form."], "adsorption_energy_eV": {"CCSD(T)-corrected": -0.39, "RPA+rSE": -0.42, "RPA": -0.31, "r²SCAN+rVV10": -0.52, "rev-vdW-DF2": -0.47, "RPBE-D3": -0.44, "HSE06-D3": -0.49, "ωB97M-V": -0.41}, "agreement": "All the methods agree on the sign.", "by_how_much_each_binds_more_than_that_CCSD(T)_value_percent": {"RPA+rSE": 8, "RPA": -21, "r²SCAN+rVV10": 33, "rev-vdW-DF2": 21, "RPBE-D3": 13, "HSE06-D3": 26, "ωB97M-V": 5}, "parts_of_RPA+rSE_eV": {"without_correlation": 0.19, "RPA_correlation": -0.5, "single_excitations": -0.11}, "the_cluster": {"adsorption_energy_on_it_alone_eV": {"r²SCAN+rVV10": -0.48, "ωB97M-V": -0.36, "Hartree–Fock": 0.09, "MP2": -0.4, "RPA": -0.27, "RPA+rSE": -0.38, "CCSD(T)": -0.35}, "the_slab's_CCSD(T)_value_with_r²SCAN+rVV10_in_place_of_RPA+rSE_eV": -0.39, "whole_counterpoise_correction_of_extrapolated_MP2_eV": 0.011, "largest_T1_diagnostic": 0.012, "structure": {"about": "In Å, with z along the outward normal. The cluster's last 11 H are its caps.", "adsorbate": ["Cl 0.00 0.00 0.00", "H -1.12 -0.06 -0.73"], "cluster": ["O -0.72 0.50 -6.14", "Si 0.69 -0.33 -5.99", "Si -2.16 -0.24 -5.91", "O -2.63 0.09 -4.40", "O 0.95 -0.88 -4.50", "O 0.79 -3.52 -4.05", "Si -3.63 -3.44 -3.53", "O -0.07 4.51 -3.18", "Si 0.56 -2.02 -3.43", "Si -1.54 3.79 -3.20", "Si -2.36 -0.85 -3.08", "O -3.53 -1.94 -2.96", "O -1.01 -1.75 -3.09", "Si 1.42 3.94 -3.07", "O -2.45 -4.45 -3.04", "H -1.56 -4.29 -3.38", "O 1.47 -1.94 -2.11", "H 1.17 -1.38 -1.39", "O -1.44 2.44 -2.29", "H -0.55 2.29 -1.92", "O -2.37 0.10 -1.76", "H -2.22 1.07 -1.96", "O 1.31 2.68 -2.04", "H 2.07 2.23 -1.69", "H 0.59 -1.48 -6.92", "H 1.86 0.51 -6.32", "H -3.15 -0.07 -7.01", "H -1.84 -1.69 -5.88", "H 1.41 -3.90 -4.68", "H -3.71 -3.40 -5.01", "H -4.91 -3.99 -3.01", "H -1.82 3.41 -4.60", "H -2.59 4.66 -2.60", "H 1.90 3.50 -4.40", "H 2.34 4.99 -2.54"]}}, "run_times": ["r²SCAN+rVV10 and ωB97M-V on capped clusters or the free adsorbate, in a quadruple-zeta basis, in the DFT code (37 atoms): 8 s on one H200.", "r²SCAN+rVV10 and ωB97M-V on capped clusters or the free adsorbate, in a quadruple-zeta basis, in the DFT code (2 atoms): 3 s on 16 vCPUs (AMD EPYC).", "MP2 on capped clusters or the adsorbate, in triple- and quadruple-zeta bases, in the DFT code (37 atoms): 106 s on one H200.", "MP2 on capped clusters or the adsorbate, in triple- and quadruple-zeta bases, in the DFT code (2 atoms): 4 s on 16 vCPUs (AMD EPYC).", "the RPA on PBEsol's orbitals, for capped clusters or the adsorbate, in triple- and quadruple-zeta bases, in the DFT code (37 atoms): 89 s on one H200.", "the RPA on PBEsol's orbitals, for capped clusters or the adsorbate, in triple- and quadruple-zeta bases, in the DFT code (2 atoms): 3 s on 16 vCPUs (AMD EPYC).", "CCSD(T) on capped clusters or the free adsorbate, in a triple-zeta basis, in the DFT code (37 atoms): 33 s on one H200.", "CCSD(T) on capped clusters or the free adsorbate, in a triple-zeta basis, in the DFT code (2 atoms): 2 s on 16 vCPUs (AMD EPYC).", "the RPA on PBEsol's orbitals, in the DFT code, 3 runs (2 to 103 atoms): 21 to 66 s each on one H200."]}